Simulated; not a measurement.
{"formula": "K3Tl2O4", "space_group": "C2/c", "property": "Bader charges", "method": {"name": "r²SCAN, with Bader's analysis of the density", "program": "our DFT code", "known_error": "In our tests on over 100 crystals, our DFT code's and VASP's mean charges of an element differed by 0.01 e in the median, and by about 0.3 e at most, in perchlorates, where our DFT code's match a calculation with all the electrons."}, "notes": ["A Bader charge is not an oxidation state: in a salt it's usually smaller, and in an alloy it also counts how the atoms share the space.", "Our own script averages the atoms' charges, and gives any maximum of the density on a bond between two like atoms of a non-metal or metalloid to those atoms.", "Electrons between the atoms, as in an electride, count as an atom's unless the density has a maximum there.", "The values leave out spin–orbit coupling."], "values": {"mean_charges_e": {"K": 0.82, "Tl": 1.13, "O": -1.18}, "mean_basin_volumes_Å3": {"K": 20.7, "Tl": 24.5, "O": 18.3}}, "structure": {"cell": {"a": 11.435, "b": 10.705, "c": 6.175, "beta": 92.57}, "sites": [["K", "4e", 0, 0.0798, 0.25], ["K", "8f", 0.1092, 0.3094, 0.5504], ["Tl", "8f", 0.2375, 0.1053, 0.9232], ["O", "8f", 0.116, 0.2634, 0.0142], ["O", "8f", 0.1857, 0.0721, 0.5732]], "relaxed_in": "r²SCAN", "starting_structure": "a calculated one from the Alexandria database"}, "ground_state": {"method": "r²SCAN", "program": "our DFT code", "energy_above_hull_meV_per_atom": 90, "magnetic_order": "none"}, "notes_on_the_results": {"notes": ["The basins leave out 2% of the cell, where the density is under 0.001 electrons per bohr³."]}, "run_times": {"this_property": ["Our DFT code, r²SCAN single point with Bader charges (18 atoms, 250 k-points): 25 s on 16 vCPUs (Intel Xeon)."]}}